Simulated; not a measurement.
{"formula": "C10H10F6N2O4", "space_group": "P2_1/c", "property": "effective masses", "method": {"name": "r²SCAN+rVV10 without spin–orbit coupling or phonons, as the bare bands' conductivity masses, averaged over each edge's carriers at 300 K", "program": "The DFT code and BoltzTraP2 26.3.1"}, "notes": ["A carrier's mass is the harmonic mean over directions.", "The distance to the next band is the least at one k-point, among the states within 0.1 eV of the edge.", "Values are capped at 50 mₑ. A heavier mass is only rough, and the interpolation's noise can make it far too light.", "Coordinates of k are in the reciprocal axes of the conventional cell.", "The remaining notes are on the crystal's structure and ground state.", "In a crystal of molecules, the gap in r²SCAN+rVV10 was typically 35 to 45% narrower than by G₀W₀ in our tests."], "structure": {"cell": {"a": 5.934, "b": 15.772, "c": 6.997, "beta": 101.01}, "sites": [["C", "4e", 0.0025, 0.0784, 0.4161], ["C", "4e", 0.1553, 0.5619, 0.9658], ["C", "4e", 0.1578, 0.0175, 0.3805], ["C", "4e", 0.429, 0.134, 0.9342], ["C", "4e", 0.4414, 0.7184, 0.5807], ["H", "4e", 0.0827, 0.7064, 0.101], ["H", "4e", 0.0814, 0.6636, 0.3156], ["H", "4e", 0.1708, 0.1845, 0.3329], ["H", "4e", 0.2767, 0.6103, 0.9426], ["H", "4e", 0.2816, 0.0319, 0.2896], ["O", "4e", 0.2283, 0.7142, 0.5215], ["O", "4e", 0.4453, 0.2207, 0.341], ["N", "4e", 0.0048, 0.1618, 0.3288], ["F", "4e", 0.2127, 0.146, 0.9593], ["F", "4e", 0.4171, 0.0907, 0.7659], ["F", "4e", 0.4644, 0.584, 0.4219]], "relaxed_in": "r²SCAN+rVV10", "starting_structure": "a measured one from the Crystallography Open Database"}, "values": {"electron_mass_mₑ": 6.4, "electron_masses_by_direction_mₑ": {"along a": 3.0, "along b": 13, "normal to the ab plane": 18}, "electron_density_of_states_mass_mₑ": 11, "effective_density_of_conduction_states_at_300_K_per_cm3": 9.6e+20, "conduction_bottom_at": "zone-boundary point k = (0, 0, 0.5)", "distance_to_the_next_conduction_band_eV": 0.0, "hole_mass_mₑ": 4.2, "hole_masses_by_direction_mₑ": {"along b": 2.3, "at 21° from [101]": 3.7, "at 12° from [10−1]": "over 50"}, "hole_density_of_states_mass_mₑ": 8.3, "effective_density_of_valence_states_at_300_K_per_cm3": 5.9e+20, "valence_top_at": "Γ", "distance_to_the_next_valence_band_eV": 0.0}, "ground_state": {"method": "r²SCAN+rVV10", "program": "dft", "energy_above_hull_meV_per_atom": 212, "magnetic_order": "none"}, "notes_on_the_results": {"notes": ["The conduction band comes within 0.02 eV of its bottom at Γ too.", "Two bands meet at the conduction bottom, to within 5 meV.", "Holes, whose edge lies at Γ: 2.30 mₑ along b, 3.71 at 21° from [101] and 88 at 12° from [10−1], with a harmonic mean of 4.20. Their density-of-states mass, with all bands and valleys, is 8.25 mₑ. At the edge's own wavevector, the next band lies 0.27 eV lower. Among the states within 0.1 eV of the edge, that vertical distance falls to zero.", "The remaining notes are on the crystal's structure and ground state.", "Its volume ends 5% smaller than in the measured structure from which it began. The calculation leaves out thermal and zero-point expansion."], "on_the_method": {"known_error": "We have no test on crystals of molecules or on bands as narrow as its electrons' and holes', whose masses depend strongly on the functional, and whose real carriers often hop as small polarons."}}, "run_times": {"this_property": ["r²SCAN+rVV10 single point with band energies, 7 runs (64 atoms, 16 k-points): from 18 s (bands at 2 k-points) to 4.1 min (bands at 320 k-points) on 16 vCPUs (Intel Xeon), summing to 12 min.", "BoltzTraP2, band interpolation and Boltzmann transport (64 atoms, 11 bands, 605 irreducible k-points): 14 s on 4 vCPUs (AMD EPYC).", "Together these used 3.2 vCPU-hours."]}}